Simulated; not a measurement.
{"property": "capture of carriers at a defect's level", "host": "diamond", "formula": "C", "space_group": "Fd-3m", "defect": "B on a site of C next to a vacancy of C", "symbol": "B_C–v_C", "level": "(-1/-2)", "series": ["Capture at the levels of B_C–v_C in diamond", "Capture at the (-1/-2) level of B_C in diamond, alone and with a neighbouring defect", "Capture at the (-1/-2) level of v_C in diamond, alone and with a neighbouring defect"], "method": "Every value is calculated by DFT, and not measured, in our plane-wave PAW DFT code. Each is under its method's name: the screened hybrid HSE06; DD-r²SCAN, which is r²SCAN with a share of 1/ε∞ = 0.173 of unscreened exact exchange; the middle-range hybrid HISS; or plain r²SCAN, whose gap is too narrow. The cell has 216 sites, on r²SCAN's lattice, with a shifted 2×2×2 k-mesh and smooth cutoffs centred on 390 eV (HSE06, DD-r²SCAN, HISS and r²SCAN). Each charge's start came from a search of many sites, shapes and spins in r²SCAN and HSE06, on an earlier build. HSE06 relaxed those starts. To find two states that a downhill path joins, one charge's structure is then given the other charge and relaxed. Each method relaxed both states at those spins, and followed each along the line through the minima, with closed shells kept unpolarised. Lower electronic states were searched for at both minima's structures, and not at the other points. The points take a looser SCF tolerance than the default, which moved a test's energy by under 0.2 meV. Where the carrier leaves its orbital on the defect, the difference of the two curves is extended as a straight line. Levels have Kumagai and Oba's correction (Phys. Rev. B 89, 195205), and count from that method's own band edges. Cross-sections follow Alkauskas, Yan and Van de Walle (Phys. Rev. B 90, 075202), on each method's anharmonic curves. All take HSE06's electron–phonon coupling with the bands within 26 meV of the edge, uncorrected for the cell's charge, and a point charge's Sommerfeld factor at HSE06's harmonic mean mass. That analysis is by our own code. There is no spin–orbit coupling, dispersion term, vibrational entropy or narrowing of the gap by vibrations.", "lab_check": {"result": "This kind missed most of the marks that were set before it was compared with measurements. Only its levels passed. The figures are HSE06's, mostly for Si, Ge and GaN, and no gate oxide or silicon nitride was checked.", "levels": "Passed in HSE06 and DD-r²SCAN, and missed in the other two. 55 of 57 were found, and missed by 0.13 eV on average (10% of the gap), and by up to 0.67. DD-r²SCAN's missed by 0.13, HISS's by 0.18 and r²SCAN's by 0.28. Differences within a host missed by 0.14 eV, which is 90% of their mean size, though those over 0.2 eV had the right sign in 93% of pairs. The only three in oxides (Ga₂O₃ and ZnO) were all about 0.4 eV too shallow (34 to 71% of their depth). HSE06's gaps of GaN and AlN are 8% too narrow, and the other hybrids' 5 to 16% too wide. Oxides' gaps may be further off.", "relaxation_energies": "Missed. 20 were too large by 0.17 eV on average (53% of the measured mean), as an offset and not a factor, and the other hybrids' were larger still. In GaN about 0.07 eV of that comes from how the measured ones are defined. Changes within a host were good to 28%, and those over 0.1 eV had the right sign in 96% of pairs. Ten phonon energies were 37% too low, largely as they leave out the ions beyond the cell.", "light": "Missed. All 16 energies were too low, by 0.45 eV on average (17%; DD-r²SCAN's missed by 12% and HISS's by 11%) and by up to 1.3 in ZnO, though changes over 0.2 eV within a host all had the right sign. Ten widths in GaN were within 11% on average, but their order was unreliable.", "cross_sections": "Missed badly. 30 of 44 got a value. The 16 that release under three times their relaxation energy were off by a median factor of 10, and by up to 10⁵. The other 14 were off by a median factor of about 6,000, and by up to 10¹⁰ or more, nearly all too low, as were all 7 at attractive centres.", "barriers": "Missed. The cross-sections' own had a value for only 11, which missed by 0.02 eV on average, or as much as their size. Of the 16 classical barriers on the curves, 8 were under 0.1 eV, and the rest were 0.12 to 2.3 eV. So a high barrier or a small cross-section here doesn't show that the real capture is slow."}, "known_error": "A random sample, of 69 levels of 25 defects, was repeated in HSE06 in a cell about twice as large, at one k-point. In gaps over 2 eV the levels moved by 0.3% of the gap on average, the relaxation energies by 1.5% of their mean and the barriers by 5% of theirs. In narrower gaps those were 1.3%, 7% and 27%, the last mostly in a few cases. Cross-sections typically moved under twofold, but at worst by over 10⁵ (in Ge). By the later, fuller set of those repeats, about one in nine distances between the minima, and one in seven Huang–Rhys factors, moved by 10% or more. Searching 26 crossings in all coordinates changed their barriers by about 20% of their mean, and lowered 5 by over 0.1 eV. In a small cell, VASP's HSE06 repeated 172 sums of the two relaxation energies to 0.3% of their mean in the wider gaps, and to 0.5% in the narrower. In one more it ended in another electronic state, and was 55% higher. A barrier that rests on an extended curve is rough. Searching 61 defects again, with three times the random moves, found a lower state at 7 of their 183 stable charges (4%).", "definitions": "Q is the mass-weighted distance along the straight line from the higher charge's minimum (x = 0) to the lower's (x = 1). A charge's relaxation energy is its energy at the other's structure above its own minimum. Its phonon energy is from the cell's curvature along Q about that minimum, and its Huang–Rhys factor counts the phonons in its relaxation. A barrier on the curves is the least classical energy at which the two states meet, with the carrier at its band's edge. Tunnelling or a crossing off the line can make a real activation energy far lower, and a repulsive centre's field adds to it. Marcus's is (released − λ)²/4λ, for the mean relaxation energy λ, where the two are within twofold. A capture is inverted if it releases more than the final charge's relaxation energy. Light's energies are vertical ones, between the level and that band's edge. They're given where they lie in the gap and both charges keep the carrier on the defect, and don't show that it glows. A width is at half height, for a Gaussian. It takes one vibration along the line for all those in the cell, and so is narrower than they would give wherever soft and stiff ones both take part. A cross-section is for direct capture by many phonons alone, into one final structure, and is the coefficient over √(3kT/m), with the density-of-states mass. It leaves out capture through excited or hydrogen-like states, other vibrations, Auger capture and light, so a real one can be far larger. The carrier is taken to be in its band, though many oxides trap holes by themselves. A host's atom between the sites, with an empty site beside it, has sometimes just swung aside by about 1 Å, with its bonds whole. A small v is a vacancy.", "notes_with_values_in_HSE06_unless_they_name_another_method": ["Some of these results are doubtful; see the notes after them."], "band_gap_eV": {"HSE06": 5.29, "DD-r²SCAN": 5.59, "HISS": 6.02, "r²SCAN": 4.36}, "level_above_valence_band_eV": {"HSE06": 4.31, "DD-r²SCAN": 4.53, "HISS": 4.87, "r²SCAN": 3.77}, "distance_between_the_minima_u½Å": {"HSE06": 0.61, "DD-r²SCAN": 0.58, "HISS": 0.6, "r²SCAN": 0.57}, "longest_move_of_an_atom_Å": {"HSE06": 0.12, "DD-r²SCAN": 0.11, "HISS": 0.11, "r²SCAN": 0.11}, "states": [{"charge": -1, "net_spin_μB": 2, "structure_in_HSE06": "One B lies on a 4-fold site of C, with 3 C at 1.57 Å. A 4-fold site of C is empty, 1.55 Å from the B.", "relaxation_energy_eV": {"HSE06": 0.19, "DD-r²SCAN": 0.19, "HISS": 0.2, "r²SCAN": 0.17}, "phonon_energy_meV": {"HSE06": 66, "DD-r²SCAN": 68, "HISS": 69, "r²SCAN": 67}, "Huang_Rhys_factor": {"HSE06": 2.9, "DD-r²SCAN": 2.7, "HISS": 2.9, "r²SCAN": 2.5}}, {"charge": -2, "net_spin_μB": 1, "structure_in_HSE06": "One B lies on a 4-fold site of C, with 3 C at 1.58 to 1.62 Å. A 4-fold site of C is empty, 1.44 Å from the B.", "relaxation_energy_eV": {"HSE06": 0.16, "DD-r²SCAN": 0.17, "HISS": 0.18, "r²SCAN": 0.15}, "phonon_energy_meV": {"HSE06": 60, "DD-r²SCAN": 65, "HISS": 65, "r²SCAN": 61}, "Huang_Rhys_factor": {"HSE06": 2.7, "DD-r²SCAN": 2.6, "HISS": 2.8, "r²SCAN": 2.4}}], "electron_capture": {"reaction": "B_C–v_C(-1) + e⁻ → B_C–v_C(-2)", "centre": "repulsive", "energy_released_eV": {"HSE06": 0.99, "DD-r²SCAN": 1.05, "HISS": 1.15, "r²SCAN": 0.59}, "barrier_rests_on_an_extended_curve_in": "HSE06, DD-r²SCAN, HISS and r²SCAN", "Marcus's_barrier_eV": {"HSE06": 0.93, "DD-r²SCAN": 1.07, "HISS": 1.22, "r²SCAN": 0.29}, "emitted_light_eV": {"HSE06": 0.82, "DD-r²SCAN": 0.88, "HISS": 0.97, "r²SCAN": 0.44}, "its_width_at_0_K_eV": {"HSE06": 0.22, "DD-r²SCAN": 0.24, "HISS": 0.25, "r²SCAN": 0.22}, "absorbed_light_that_frees_the_carrier_eV": {"HSE06": 1.18, "DD-r²SCAN": 1.24, "HISS": 1.35, "r²SCAN": 0.76}, "doubts_on_the_cross_section": "In HSE06 the capture releases over three times its relaxation energy, where one vibration gives far too little, and other routes usually take over.", "direct_multiphonon_cross_section_at_300_K_cm²": {"HSE06": 2.2e-24, "DD-r²SCAN": 1.6e-24, "HISS": "under 1e-24", "r²SCAN": 1e-20}, "in_HSE06": {"coupling_eV_per_u½Å": 0.039, "coupling_taken_at": "B_C–v_C(-2)", "Sommerfeld_factor_at_300_K": 0.00065, "coefficient_at_300_K_cm³_per_s": 3.8e-17, "cross_section_cm²": {"150 K": "under 1e-24", "450 K": 1.9e-23}, "its_activation_energy_near_300_K_eV": 0.12}}, "hole_capture": {"reaction": "B_C–v_C(-2) + h⁺ → B_C–v_C(-1)", "centre": "attractive", "energy_released_eV": {"HSE06": 4.31, "DD-r²SCAN": 4.53, "HISS": 4.87, "r²SCAN": 3.77}, "barrier_rests_on_an_extended_curve_in": "HSE06, DD-r²SCAN, HISS and r²SCAN", "barrier_on_the_curves_eV": {"HSE06": "over 2.5", "DD-r²SCAN": "over 2.5", "HISS": "over 2.5", "r²SCAN": "over 2.5"}, "Marcus's_barrier_eV": {"HSE06": "over 2.5", "DD-r²SCAN": "over 2.5", "HISS": "over 2.5", "r²SCAN": "over 2.5"}, "emitted_light_eV": {"HSE06": 4.12, "DD-r²SCAN": 4.35, "HISS": 4.67, "r²SCAN": 3.6}, "its_width_at_0_K_eV": {"HSE06": 0.27, "DD-r²SCAN": 0.27, "HISS": 0.28, "r²SCAN": 0.26}, "absorbed_light_that_frees_the_carrier_eV": {"HSE06": 4.47, "DD-r²SCAN": 4.7, "HISS": 5.05, "r²SCAN": 3.92}, "doubts_on_the_cross_section": "In HSE06 the capture releases over three times its relaxation energy, where one vibration gives far too little, and other routes usually take over. The coupling is that of one of several orbitals of nearly the same energy, so the carrier's own may differ. An attractive centre often captures much faster through its hydrogen-like states.", "direct_multiphonon_cross_section_at_300_K_cm²": {"HSE06": "under 1e-24", "DD-r²SCAN": "under 1e-24", "HISS": "under 1e-24", "r²SCAN": "under 1e-24"}, "in_HSE06": {"coupling_eV_per_u½Å": 0.055, "coupling_taken_at": "B_C–v_C(-1)", "Sommerfeld_factor_at_300_K": 32.0}}, "agreement_between_methods": {"the_level_lies": {"in the gap's upper half": "HSE06, DD-r²SCAN, HISS and r²SCAN"}, "the_lower_barrier_on_the_curves_is": {"the electron's": "HSE06, DD-r²SCAN, HISS and r²SCAN"}, "the_electron's_capture_is": {"inverted": "HSE06, DD-r²SCAN, HISS and r²SCAN"}, "the_hole's_capture_is": {"inverted": "HSE06, DD-r²SCAN, HISS and r²SCAN"}, "range_of_λ_among_the_hybrids_as_percent_of_its_mean": 7}, "atoms_in_HSE06": {"orbital_that_takes_the_carrier": "By Löwdin's projections at x = 0.5 and one k-point, which can make like atoms differ, it has 47% on C4 (mostly p), 14% on C6 (mostly p) and 12% on C5 (mostly p), and 5% on the half of the atoms that is furthest from the defect.", "bonds_and_near_distances_that_change_most_Å_from_-1_to_-2": ["C4–B1 2.582 → 2.409", "C5–B1 2.582 → 2.506", "C6–B1 2.583 → 2.509", "C3–B1 1.568 → 1.618", "C4–C7 1.513 → 1.538", "C5–C9 1.501 → 1.482", "C6–C8 1.501 → 1.483", "C2–B1 1.568 → 1.585", "C1–B1 1.568 → 1.584"], "shortest_distances_between_a_vacancy's_neighbours_Å": ["C–B 2.58 → 2.41 (2.52 in the perfect crystal)", "C–B 2.58 → 2.51 (2.52 in the perfect crystal)", "C–B 2.58 → 2.51 (2.52 in the perfect crystal)", "C–C 2.69 → 2.65 (2.52 in the perfect crystal)", "C–C 2.69 → 2.70 (2.52 in the perfect crystal)", "C–C 2.69 → 2.70 (2.52 in the perfect crystal)"], "columns": "atom | place at x = 0, in Å from the defect's middle | move to x = 1, in Å | moments at x = 0 and 1, in μB", "nearest_atoms": ["B1 | -0.45 -0.45 -0.45 | 0.03 0.08 0.08 | -0.03 0.01", "C4 | -0.52 1.38 1.38 | -0.03 -0.04 -0.04 | 0.44 -0.03", "C5 | 1.38 1.38 -0.52 | 0.02 -0.03 0.00 | 0.44 0.32", "C6 | 1.38 -0.52 1.38 | 0.03 0.00 -0.03 | 0.44 0.34", "C7 | 0.43 2.21 2.21 | -0.02 -0.03 -0.03 | 0.03 0.00", "C8 | 2.23 -1.34 0.45 | 0.02 -0.01 0.00 | 0.03 0.02", "C9 | 2.23 0.45 -1.34 | 0.02 0.00 -0.01 | 0.03 0.02"]}, "curves_in_HSE06": {"columns": "x | Q in u½Å | the cell's energy in eV above its own minimum, of B_C–v_C(-1) | of B_C–v_C(-2). Brackets mark a point that the curve leaves out, as one charge's electrons are changing their state there or before it, and a dash one that wasn't obtained.", "points": ["-3.48 | -2.13 | 2.604 | –", "-2.58 | -1.58 | 1.406 | –", "-1.72 | -1.05 | 0.608 | –", "-0.85 | -0.52 | 0.146 | (0.341)", "0.00 | 0.00 | 0.000 | 0.162", "0.25 | 0.15 | 0.012 | 0.091", "0.50 | 0.31 | 0.049 | 0.040", "0.75 | 0.46 | 0.108 | 0.010", "1.00 | 0.61 | 0.190 | 0.000", "1.94 | 1.18 | 0.684 | 0.139", "2.94 | 1.80 | 1.510 | 0.605", "3.93 | 2.41 | 2.605 | 1.418", "4.91 | 3.01 | (3.984) | 2.640"]}, "host_crystal": {"primitive_cell_Å": ["0.0000 1.7799 -1.7799", "-1.7799 -1.7799 0.0000", "0.0000 1.7799 1.7799"], "supercell_matrix": [[-3, 0, 3], [-3, 0, -3], [-3, -6, -3]], "nearest_image_Å": 10.7, "means_over_directions_in_r²SCAN": {"optical_permittivity": 5.78, "static_permittivity": 5.78}, "masses_of_one_band_and_valley_in_HSE06": {"electron": {"density_of_states": 0.48, "harmonic_mean": 0.37}, "hole": {"density_of_states": 0.61, "harmonic_mean": 0.33}}}, "notes_on_the_results": {"notes_with_values_in_HSE06_unless_they_name_another_method": ["In the search for starts this pair at -2 lay above its separated parts at every Fermi level, so there it isn't bound, and would last only while they can't move."]}, "run_times": ["HSE06 relaxation and search for lower electronic states in our DFT code, 3 runs (215 atoms): 37 to 38 s each on one H100.", "HSE06 in our DFT code: both charges' relaxations, the points of both curves, and the searches for lower electronic states (215 atoms): 224 s on one H100.", "HSE06 relaxation of the perfect supercell, and band edges in the primitive cell, in our DFT code (216 atoms): 9 s on one H200.", "HSE06 electron–phonon couplings with the band edges in our DFT code (215 atoms): 127 s on one H100.", "DD-r²SCAN in our DFT code: both charges' relaxations, the points of both curves, and the searches for lower electronic states (215 atoms): 310 s on one H100.", "DD-r²SCAN relaxation of the perfect supercell, and band edges in the primitive cell, in our DFT code (216 atoms): 15 s on one H200.", "HISS in our DFT code: both charges' relaxations, the points of both curves, and the searches for lower electronic states (215 atoms): 316 s on one H100.", "HISS relaxation of the perfect supercell, and band edges in the primitive cell, in our DFT code (216 atoms): 27 s on one H200.", "r²SCAN in our DFT code: both charges' relaxations, the points of both curves, and the searches for lower electronic states (215 atoms): 1,120 s on 32 vCPUs (Intel Xeon 6975P-C).", "r²SCAN relaxation of the perfect supercell, and band edges in the primitive cell, in our DFT code (216 atoms): 27 s on 32 vCPUs (Intel Xeon)."]}